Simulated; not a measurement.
{"formula": "Ba2Y2O5", "space_group": "C2/m", "property": "point defect", "of": {"defect": "interstitial Ba"}, "method": {"name": "HSE06 supercell at one k-point, with the atoms held where r²SCAN left them after a search in PBEsol, and corrected for its size", "program": "VASP 6.6.1, with our DFT code for the band gap and the permittivities, and pydefect 0.10.1 for the correction", "known_error": "This sort of defect wasn't checked systematically, but donors' levels deeper than 0.1 eV were 0.3 eV from measured ones on average, and anion vacancies' 0.5 eV."}, "notes": ["Charges from +2 to −2 were calculated, in a supercell of 72 atoms whose images lie 11.1 Å apart. There, at one mean-value k-point, away from Γ, VASP relaxed twelve defect structures with PBEsol, and then, with r²SCAN, the best at each charge that the defect held. A relaxation stops, often at its first step in the second functional, once it is predicted to gain under 4 meV more in the first or 8 meV in the second, and that gain is counted. One that runs out of steps may have up to 50 meV left. The size correction (after Kumagai and Oba) uses a static permittivity of 13.9 to 19.9 by axis.", "Each charge's spin was chosen at a k-point that splits degenerate levels, and in PBEsol unless another came close there, so a higher one may be the true one. Only its likeliest places were calculated, so a lower one may have been missed. Only the nearest neighbours are listed, so longer bonds may be left out.", "The remaining notes are on the crystal's structure and ground state.", "The gap in r²SCAN is typically 20 to 30% too narrow, by our tests."], "caution": "Some of these results are doubtful; see the notes after them.", "structure": {"cell": {"a": 12.346, "b": 4.299, "c": 7.082, "beta": 123.71}, "sites": [["Ba", "4i", 0.3702, 0, 0.0214], ["Y", "4i", 0.1125, 0, 0.4132], ["O", "2a", 0, 0, 0], ["O", "4i", 0.1133, 0, 0.7265], ["O", "4i", 0.3442, 0, 0.6188]], "relaxed_in": "r²SCAN", "starting_structure": "a calculated one from the Alexandria database"}, "values": {"host_band_gap_eV": 4.35, "stable_charges": [2, 1, 0], "transition_levels": [{"charges": "+2/+1", "above_valence_band_eV": 3.75, "below_conduction_band_eV": 0.6}, {"charges": "+1/0", "above_valence_band_eV": null, "below_conduction_band_eV": null}]}, "ground_state": {"method": "r²SCAN", "program": "our DFT code", "energy_above_hull_meV_per_atom": 56, "magnetic_order": "none"}, "notes_on_the_results": {"notes": ["VASP then ran HSE06 on five of the defect's structures and on the perfect cell, with the atoms held. Those are the states that were stable in r²SCAN or might become so, and the hybrid hasn't tested any other charge. The valence-band top is the perfect cell's highest level, moved by r²SCAN's step from its k-point to the true top, and the gap of 4.3 eV is HSE06's by our DFT code.", "A carrier is widely spread in the hybrid. In so small a cell its exchange with itself and the size correction then make its level too deep, so that isn't settled.", "A charge of −1 isn't counted, since its last carriers are probably the band's own, which only so small a cell holds near the defect.", "As the Fermi level rises through the gap, the defect's charge seems to go from +2 to +1, then 0, then −1. (+2/+1) lies 3.75 eV above the valence-band top and 0.60 eV below the conduction-band bottom. (+1/0) isn't settled, and came out 4.21 eV above the valence-band top and 0.14 eV below the conduction-band bottom. (0/−1) isn't settled, and came out 4.28 eV above the valence-band top and 0.07 eV below the conduction-band bottom.", "Counting from the valence-band top, the study from r²SCAN's energies, in the same gap, has (+2/+1) at 3.60 eV; (+1/0) not settled. That study's energy at a charge of +1 isn't plain r²SCAN's, whose self-interaction tends to spread a carrier. The trapped electron's energy is taken from its orbital, as calculated in the same structure without that carrier. Not all of that study's levels are settled.", "At a charge of +2, it has 6 O at 2.57 Å and 4 Y at 3.07 Å. At a charge of +1, with one unpaired electron and 40% of the atoms' spin on two Ba, it has 6 O at 2.57 to 2.64 Å, 4 Y at 3.03 to 3.08 Å and 1 Ba at 3.07 Å. At a charge of 0, with two unpaired electrons, it has 6 O at 2.65 Å, 4 Y at 3.05 Å and 2 Ba at 3.05 to 3.09 Å. At a charge of −1, with one unpaired electron and 33% of the atoms' spin on one Ba, it has 6 O at 2.68 Å, 4 Y at 3.03 Å and 2 Ba at 3.05 Å.", "At a charge of −1 a carrier has a wide orbital, which in so small a cell gains up to 0.10 eV too much by exchange with itself, so it may be bound that much less. With self-interaction taken out, the study in r²SCAN traps an electron 0.75 eV from the conduction-band bottom, at a charge of +1. Methods can differ by half an eV or more on such a carrier, even on one structure.", "At a charge of −1 the defect has more electrons than its kind usually holds. The extra electrons may be trapped on the host's atoms beside it, and no run shows whether they would be lower if trapped far away.", "HSE06 often makes so wide a gap too narrow, by a few tenths of an eV or, in the widest, by over 2 eV, so levels may lie further from one edge or both than is given, and one just inside the true gap may be missed.", "The remaining notes are on the crystal's structure and ground state.", "Another structure of this formula, one built by analogy in space group Pbam, lies 5 meV per atom below the crystal."]}, "run_times": {"this_property": ["Our DFT code, r²SCAN single point (9 atoms, 72 k-points): 7 s on 4 vCPUs (Intel Xeon Platinum 8488C).", "Our DFT code, HSE06 single point with band energies (9 atoms, 36 k-points, bands at 3 k-points): 29 s on 16 vCPUs (AMD EPYC).", "Our DFT code, r²SCAN single point with band energies (9 atoms, 135 k-points, bands at 4 k-points): 6 s on 4 vCPUs (AMD EPYC 9R45).", "Our DFT code, r²SCAN DFPT Γ-point phonons, permittivity and Born charges with their ground state (9 atoms, 72 k-points, further k-points of its own for the field's response): 19 s on 16 vCPUs (AMD EPYC).", "pydefect, finite-size charge corrections, 23 runs: 2 to 5 s each on 4 vCPUs, summing to 53 s.", "Its runs, timed or not, include those on the perfect crystal, and the semilocal search for the defect's structures."]}}